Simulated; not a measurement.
{"formula": "AgPt2F11", "space_group": "I4/mcm", "property": "magnetocrystalline anisotropy and orbital moments", "method": {"name": "r²SCAN with spin–orbit coupling, by second variation with a local stand-in for r²SCAN's exchange–correlation kernel in the spins' response", "program": "dft", "known_error": "On 20 ferromagnetic metals in our tests, given their measured structures and orders, it had the measured easy direction for 15 and the anisotropy constant within a factor of two for 10, but another order can reverse its sign."}, "notes": ["These values belong to the calculated collinear order, which may well not be the real one, and another order would have others.", "The finest k-mesh has 864 points, with 220 empty bands and a smearing of 0.1 eV.", "An element's sites are numbered as they come in the structure.", "The remaining notes are on the crystal's structure and ground state.", "Without a U, r²SCAN can turn an insulating oxide or halide with moments into a metal.", "The magnetic orders were compared without spin–orbit coupling, which is strong on Pt, and can change which is lowest.", "r²SCAN can give a metal moments that are too large, or that the real one lacks, and can choose the wrong order."], "values": {"anisotropy_constant_MJ_per_m3": null}, "structure": {"cell": {"a": 8.946, "c": 10.196}, "sites": [["Ag", "4a", 0, 0, 0.25], ["Pt", "8h", 0.1603, 0.6603, 0], ["F", "4d", 0, 0.5, 0], ["F", "8h", 0.3069, 0.8069, 0], ["F", "32m", 0.0566, 0.232, 0.3678]], "relaxed_in": "r²SCAN", "starting_structure": "a calculated one from the Alexandria database"}, "ground_state": {"method": "r²SCAN", "program": "dft", "energy_above_hull_meV_per_atom": 59, "magnetic_order": "ferromagnetic"}, "notes_on_the_results": {"notes": ["None of the figures below is given as a value, since it is an oxide or a halide that comes out as a metal, which is often false and then spoils the anisotropy.", "Spin–orbit coupling is added to the collinear state by second variation. In r²SCAN the spin moments within atomic spheres are Ag 0.23, Pt 0.31, F1 0.03, F2 0.04, F3 0.09 μB. The net spin moment gives μ₀M = 0.11 T. The magnetic atoms are taken to be those of Ag and Pt.", "The spins come out lying in the plane at right angles to c. Along c they cost 2.14 meV per magnetic atom more, so K = −5.03 MJ/m³, to within about 0.48 from the k-points and their smearing.", "Orbital moments within atomic spheres, in second variation, with the spins along c and then along a, and positive where parallel to the atom's spin: Ag −0.018 and 0.045; Pt 0.293 and 0.124; F1 0.002 and 0.000; F2 0.001 and −0.003; F3 0.031 and 0.021 μB.", "The remaining notes are on the crystal's structure and ground state.", "The crystal's relaxation began in space group Ibam with 28 atoms in the primitive cell, and ended within 0.03 Å of the higher symmetry of space group I4/mcm.", "The ground state's Fermi level lies about 0.2 eV below a gap of about 1.7 eV, with 4 holes between them for every 28 atoms.", "Spin–orbit coupling takes the ground state's largest spin moment from 0.32 to 0.20 μB."]}, "run_times": {"this_property": ["r²SCAN single point with force-theorem magnetic anisotropy, 2 runs (28 atoms, 108 k-points, spin-polarised): 96 s and 7.3 min (864-point k-mesh for the non-self-consistent bands) on 16 vCPUs (AMD EPYC).", "pymatgen, Ewald sums of magnetic dipoles: 1 s on 4 vCPUs (Intel Xeon).", "Together these used 2.4 vCPU-hours."]}}